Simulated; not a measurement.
{"property": "core-level binding energies and their shifts (XPS)", "surface": "aminated monoclinic HfO₂(001), with 3.8 bridging NH₂ and 3.8 bridging OH per nm²", "species": "Cl2 (chlorine), after a reaction on the surface. It is split into Cl (bonded to the surface's Hf) and Cl (bonded to the surface's N). Within the adsorbate 1 Cl–Cl bond opened. Within the slab 1 N–H bond opened and 1 O–H bond formed.", "structure_from": "r²SCAN+rVV10 in our DFT code relaxed it, after a search with a learned potential. That search was for the whole adsorbate and met this product on the way, so other products may lie lower, and the barrier to it wasn't calculated. In that functional it lies at -1.51 eV from the clean slab and the free adsorbate.", "series": ["Core levels of the products of the adsorption of chlorinating gases on aminated monoclinic HfO₂(001), with 3.8 bridging NH₂ and 3.8 bridging OH per nm², changing the gas", "Core levels of the products of the adsorption of Cl2 on monoclinic HfO₂(001), changing how the surface is ended"], "slab": "The slab was cut from the bulk crystal, with 4 trilayers, of which the lowest is held. NH₃ was split on it, at places that were sought with the learned potential PET-MAD and ranked in r²SCAN+rVV10. Its back has the same ending, which is held too. Here its cell has 24 H, 8 N, 64 O, 32 Hf and 2 Cl in all, on 1.06 nm², which makes 0.95 of the added species per nm². The clean face is metastable, as a rearranged form of a slab of 128 atoms lies about 0.5 eV lower in r²SCAN+rVV10.", "definition": "A binding energy is the energy that takes one electron out of that atom's core shell, with the other electrons relaxed and the nuclei held, as in the main line of an X-ray photoelectron spectrum (XPS). It counts from the clean face's vacuum level, with the substrate's own lines held where they are on the clean face, as spectra are aligned in practice. A measured spectrum counts from the sample's Fermi level, and so lies several eV lower, so it's the distances between the lines here, the substrate's included, that compare with one. A shift is this line less the other, so that a positive one is a higher binding energy. Its initial-state part is the change in the depth of the shell's Kohn–Sham level without a hole, and its final-state part is the rest, which is negative where the hole is better screened. Satellites, multiplets and vibrations are left out.", "method": "Plane-wave PAW DFT in VASP 6.6.1, in r²SCAN, HSE06 and PBEsol, all on that one structure, with a cutoff of 450 eV, real-space projectors, Gaussian smearing of 0.05 eV, the Γ point, and the Coulomb kernel cut off across the vacuum. The PAW files are H, N_GW, O, Hf_sv_GW and Cl_GW. Each energy is the difference of two self-consistent total energies, with and without the hole (ΔSCF). The hole is spherical and has no spin, and the rest of the core is frozen. The runs have no spin. The electron leaves the slab. Our own classical correction turns the thin slab, with a hole in every cell, into a thick solid with one hole. It treats the hole as a charge in a layered dielectric (after Komsa and Pasquarello, Phys. Rev. Lett. 110, 095505, 2013), whose permittivity is the slab's own answer to a field in r²SCAN. With a hole the bands' fillings are held, with few or no empty bands, so VASP's warnings of too few bands and of their order are expected. The energy is minimised until a step gains under 3 meV, or for at most 16 steps (twice, if those still gain over 30), in PBEsol from the ground state's orbitals, and then in each other functional from the last one's. That aims at the state which grows out of the ground state, though where the hole pulls an empty level down, electrons can drift into it. Charges are Bader's, from critic2, and count the hole's own. They're only a rough guide to a shift, since a hole makes its atom's basin swell, and the border between two atoms of one element moves easily. So a species' gain of Bader electrons overstates what the hole draws from the slab, most of all where its atom is bonded to the surface. A bond here is a distance within about 0.4 Å of the sum of two covalent radii.", "scale": "The calculation gives only differences, so each functional is made to match one measured line of each element, which no shift depends on: Cl 2p3/2 at 207.39 eV in HCl gas (as given by Beach, 1985); Hf 4f7/2 at 14.2 eV from the Fermi level in hafnium (as given by the X-Ray Data Booklet), with HSE06 made to match r²SCAN on HfCl4 gas instead; N 1s at 405.52 eV in NH3 gas (as given by Jana and Herbert, 2023); O 1s at 539.9 eV in H2O gas (as given by Ozaki et al., 2016). ", "known_errors": "Our lab check was on OH, water and small molecules on oxides, half of them on TiO₂. r²SCAN missed 14 measured shifts between two lines of one element in one sample by 0.30 eV on average, or 11% of their mean size (HSE06 by 0.31 eV and PBEsol by 0.29 eV), and by 1.1 at most, and had the right sign in 14 of the 14 of 0.2 eV or more. It missed 4 distances between lines of unlike elements by 0.34 eV on average, or 0.16% (HSE06 by 0.26 eV and PBEsol by 0.53 eV), and by 0.5 at most. That met our own marks. It had no case like this one, with such a species on this sort of substrate, so these values' errors may be larger. A transition metal's own line in a compound is less sure: r²SCAN missed 6 measured shifts of Ti, Cr, Fe and Co between gases by 0.45 eV on average, or 18% (HSE06 by 0.30 eV). The scale of Hf is set in a metallic crystal, and carries over to other materials less well. On such scales r²SCAN's binding energies of gases were off from measurements by -0.1 to +0.1 eV for Sn, -1.2 to -0.3 eV for Ti, -1.1 to -0.3 eV for Cr, +0.3 to +0.4 eV for Fe and +0.2 to +0.9 eV for Co (at most 0.3%), and no other element was tested. A distance between such a line and another element's has that error too, and shifts between like compounds should be surer. On the molecules by which we chose the PAW files, r²SCAN's shifts differed on average from those of all-electron PySCF, whose whole core relaxes, by 0.09 eV for Cl (3%; 7 molecules; 0.03 eV in the final-state part alone), 0.04 eV for Hf (2%; 3 molecules; 0.25 eV in the final-state part alone), 0.04 eV for N (1%; 8 molecules; 0.02 eV in the final-state part alone) and 0.03 eV for O (2%; 8 molecules; 0.05 eV in the final-state part alone). In tests on a few insulators and semiconductors, a line moved by 0.03 eV on average and 0.16 at most with the holes twice as far apart, at the same coverage (21 holes, in PBEsol); by 0.03 eV on average and 0.10 at most with a thicker slab (9 holes, in PBEsol); by 0.01 eV on average and 0.08 at most with a finer k-mesh (15 holes, in PBEsol); by 0.03 eV on average and 0.13 at most with a cutoff of 600 eV and exact projectors (9 holes, in r²SCAN). Between our thin slabs of one compound, the distance of the substrate's own lines from each other varies by up to about 0.4 eV (0.7 in SrTiO₃). No shift of a surface species from a free molecule was checked against measurements, and such a one also has the error of the face's vacuum level. The lines are for this coverage, and include the field of the species in the other cells. In three PBEsol tests outside metals, a quarter of the coverage moved a line by 0.14 to 0.37 eV, or 14 to 27% of the species' change to the vacuum level. A line also depends on its structure: bonds 0.02 Å shorter moved one molecule's Hf 4f by 0.22 eV.", "substrate": {"about": "Its own lines are of a hole on one atom near the clean slab's middle, which is only 5 Å under its outermost atoms, moved by their initial-state shifts to the mean of that element's atoms there.", "binding_energy_eV": {"Hf 4f7/2": {"r²SCAN": 20.8, "HSE06": 20.77, "PBEsol": 20.41}, "O 1s": {"r²SCAN": 534.71, "HSE06": 534.7, "PBEsol": 534.81}}, "standard_deviation_of_those_atoms'_levels_in_r²SCAN_eV": {"Hf": 0.02, "O": 0.16}, "electronic_permittivity_in_the_slab's_middle_in_r²SCAN": 4.3, "change_of_the_vacuum_level_from_the_clean_face's_in_r²SCAN_eV": 0.81}, "lines": [{"line": "Cl 2p3/2", "atom": "Cl1", "which_is": "Cl, bonded to Hf of the surface", "atoms_like_it_with_itself": 1, "bond_lengths_ang": {"surface Hf": [2.57]}, "hydrogen_bonds": ["accepted from N, 2.38 Å from the H"], "height_over_the_clean_face's_outermost_heavy_atom_ang": 1.1, "binding_energy_eV": {"r²SCAN": 202.16, "HSE06": 202.16, "PBEsol": 202.25}, "shifts": [{"from": "free Cl2's Cl bonded to Cl", "eV": {"r²SCAN": -5.76, "HSE06": -5.73, "PBEsol": -5.66}, "initial-state_part_in_r²SCAN_eV": -3.8, "final-state_part_in_r²SCAN_eV": -1.96}], "in_r²SCAN": {"bader_charge_without_and_with_the_hole_e": [-0.72, 0.04], "species'_gain_of_bader_electrons_with_the_hole": 0.21, "correction_for_the_hole's_images_already_included_eV": 3.28}}, {"line": "Cl 2p3/2", "atom": "Cl2", "which_is": "Cl, bonded to N of the surface", "atoms_like_it_with_itself": 1, "bond_lengths_ang": {"surface N": [1.74]}, "height_over_the_clean_face's_outermost_heavy_atom_ang": 1.6, "doubt": "Its energy was slow to settle, probably as electrons drifted into a level that the hole pulls down. So every functional's value may include some or all of that transfer, and a measured line may be split, or lie higher. ", "binding_energy_eV": {"r²SCAN": 204.39, "HSE06": 204.46, "PBEsol": 204.4}, "shifts": [{"from": "free Cl2's Cl bonded to Cl", "eV": {"r²SCAN": -3.53, "HSE06": -3.43, "PBEsol": -3.51}, "initial-state_part_in_r²SCAN_eV": -1.72, "final-state_part_in_r²SCAN_eV": -1.81}], "in_r²SCAN": {"bader_charge_without_and_with_the_hole_e": [-0.03, 0.43], "species'_gain_of_bader_electrons_with_the_hole": 0.52, "correction_for_the_hole's_images_already_included_eV": 3.32}}, {"line": "Hf 4f7/2", "atom": "Hf3", "which_is": "surface Hf bonded to 5 O and N, and to Cl of the species", "atoms_like_it_with_itself": 1, "bond_lengths_ang": {"O": [2.04, 2.1, 2.12, 2.16, 2.23], "N": [2.26], "species Cl": [2.57]}, "height_over_the_clean_face's_outermost_heavy_atom_ang": -1.2, "binding_energy_eV": {"r²SCAN": 20.96, "HSE06": 20.95, "PBEsol": 20.54}, "shifts": [{"from": "the substrate's own line", "eV": {"r²SCAN": 0.16, "HSE06": 0.18, "PBEsol": 0.13}, "initial-state_part_in_r²SCAN_eV": 0.11, "final-state_part_in_r²SCAN_eV": 0.05}], "in_r²SCAN": {"bader_charge_without_and_with_the_hole_e": [2.61, 2.7], "correction_for_the_hole's_images_already_included_eV": 3.05}}, {"line": "N 1s", "atom": "N4", "which_is": "surface N bonded to H and 2 Hf, and to Cl of the species", "atoms_like_it_with_itself": 1, "bond_lengths_ang": {"H": [1.02], "Hf": [2.26, 2.3], "species Cl": [1.74]}, "height_over_the_clean_face's_outermost_heavy_atom_ang": 0.0, "binding_energy_eV": {"r²SCAN": 403.15, "HSE06": 403.23, "PBEsol": 403.19}, "in_r²SCAN": {"bader_charge_without_and_with_the_hole_e": [-1.04, -1.0], "correction_for_the_hole's_images_already_included_eV": 3.2}}, {"line": "O 1s", "atom": "O5", "which_is": "surface O bonded to H and 2 Hf", "atoms_like_it_with_itself": 1, "bond_lengths_ang": {"H": [0.97], "Hf": [2.15, 2.16]}, "hydrogen_bonds": ["accepted from O, 1.68 Å from the H"], "height_over_the_clean_face's_outermost_heavy_atom_ang": -0.3, "binding_energy_eV": {"r²SCAN": 536.48, "HSE06": 536.48, "PBEsol": 536.48}, "shifts": [{"from": "the substrate's own line", "eV": {"r²SCAN": 1.77, "HSE06": 1.78, "PBEsol": 1.66}, "initial-state_part_in_r²SCAN_eV": 0.87, "final-state_part_in_r²SCAN_eV": 0.9}], "in_r²SCAN": {"bader_charge_without_and_with_the_hole_e": [-1.35, -0.87], "correction_for_the_hole's_images_already_included_eV": 3.09}}], "agreement_of_the_functionals": {"shifts_whose_sign_they_agree_on": 4, "shifts_whose_sign_they_disagree_on": 0, "their_mean_span": "0.09 eV, or 3% of the shifts' mean size"}, "clean_face's_top_atoms'_binding_energies_in_r²SCAN_eV": ["N bonded to 2 H and 2 Hf, 0.0 Å deep: 402.16", "Hf bonded to 5 O and N, 1.3 Å deep: 20.60", "O bonded to H and 2 Hf, 0.9 Å deep: 535.74", "Hf bonded to 6 O and N, 1.6 Å deep: 20.81", "O bonded to 2 Hf, 0.4 Å deep: 534.07", "O bonded to 3 Hf, 1.8 Å deep: 534.58", "O bonded to 4 Hf, 2.9 Å deep: 535.05"], "structure": {"about": "In Å, with z along the outward normal. The atoms with lines are numbered, and the rest of the species and the slab's nearest atoms follow.", "cell_ang": [[10.179, 0.0, 0.0], [0.0, 10.368, 0.0], [0.0, 0.0, 24.0]], "atoms": ["Cl1 0.00 0.00 0.00", "Cl2 -2.42 -2.42 0.45", "Hf3 -0.78 -0.83 -2.30", "N4 -1.65 -2.54 -1.10", "O5 -2.52 0.10 -1.44", "H -2.27 0.26 -0.52", "H -0.90 -3.21 -0.93", "H -3.54 -1.23 -1.61", "O 0.35 0.72 -2.98", "O 1.04 -1.87 -2.12", "O -1.38 -2.33 -3.68", "Hf -3.00 1.73 -2.76", "O -1.92 0.18 -3.93", "Hf -2.93 -3.56 -2.71", "H -0.91 2.03 -0.85", "H 1.59 -1.21 -1.64", "O -4.11 -1.89 -2.06", "O -2.29 -5.09 -1.55", "N -1.64 2.66 -1.18", "O -4.75 0.72 -2.95", "H -2.12 2.99 -0.35", "O 2.85 0.14 -1.55", "O 0.36 -4.49 -2.93", "Hf -0.33 1.29 -4.94", "Hf -2.54 -1.33 -5.35"]}, "run_times": ["the ground state of a slab in VASP, in PBEsol and then r²SCAN and then HSE06, with its answer to a field (130 atoms): 2,349 s on 16 vCPUs (AMD EPYC).", "a core hole of a slab in VASP, in PBEsol and then r²SCAN and then HSE06, 5 runs (130 atoms): 1,465 to 2,363 s each on 16 vCPUs (AMD EPYC, Intel Xeon)."]}